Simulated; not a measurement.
{"material": "amorphous SiO₂/largely crystalline HfO₂ with an oxide layer of 75% Sn and 25% Al", "family": "dipole layers between amorphous silica and largely crystalline hafnia", "design": {"dopant": "Sn", "codopant": "Al", "share": 25}, "added_cations_1e14_per_cm2": {"Al": 1.81, "Sn": 5.44}, "method": "Learned potentials made this structure. NEP89 quenched the two films, and PET-MAD relaxed them, and then, with every mass set to 25 u, melted the middle of the stack at 5000 K, held it at 3200 K for 4.5 ps, cooled it to 1400 K in 9 ps and then to 100 K, and relaxed it. r²SCAN at 500 eV (PAW, Γ point, dipole correction) then relaxed it for up to 12 steps, towards 0.12 eV/Å. Atoms tagged 0 stayed where the potentials put them, and those tagged 2 moved as one body. The undoped stacks' and crystalline oxides' values were calculated beforehand in the DFT code, with the same PAW files. A threshold shift is the vacuum step of a blank, which is the same stack with a layer of HfO₂, less this stack's.", "check_against_measurements": "This method missed its check: for six elements, differences between mean shifts were 0.32 V off, where 0.25 was allowed and predicting no change gives 0.44. That supports a large change's direction, and not its size. The other quantities are unchecked. Measured with Al alone, in other stacks: +40 mV for each 10¹⁴/cm² (Suarez-Segovia et al., IEEE Electron Device Letters), and +0.12 V for 0.56 nm of its oxide (Zheng et al., IEEE Transactions on Electron Devices, 2022). No measured shift was compared for Sn.", "limits": "There is no silicon channel, gate metal or fixed charge, and the layer was put at the interface by hand. The potentials have no explicit long-range electrostatics. PET-MAD's energies favour large dipoles more than r²SCAN's do, so it probably exaggerates differences between layers. The slab's free faces can set its gap. The melt's height is fixed by an assumed volume for each oxide, which the added thickness mostly repeats.", "note": "This is one small glass. Its step scatters from glass to glass by 0.6 to 1.2 V, depending on the layer, so only the mean of many is a prediction. A state's shares are as the DFT code divides it among the atoms, and another division would give other shares.", "zero_of_the_shifts": "The blank only adds HfO₂ to HfO₂, which should shift nothing, yet its vacuum step lies 0.26 ± 0.05 V from that of the stack with no layer, for an unknown cause. So the zero of these shifts is unsure by about that much, and those from the blank were mostly more negative than the measured ones.", "threshold_shift_of_all_cells_V": {"mean": 0.015, "standard_error": 0.067, "cells": 117, "mean_from_the_stack_with_no_layer": 0.282}, "r2SCAN": {"vacuum_step_hafnia_less_silica_eV": -2.138, "slab_gap_eV": 3.294, "highest_filled_state_shares": {"O": 0.96, "Si": 0.02, "Hf": 0.0, "Sn": 0.01, "Al": 0.01}, "lowest_empty_state_shares": {"O": 0.57, "Si": 0.01, "Hf": 0.15, "Sn": 0.27, "Al": 0.01}, "threshold_shift_V": 0.194, "largest_force_left_eV_per_angstrom": 0.531, "dopants": {"Al": {"effective_coordination_number": 4.25, "oxygen_bond_angstrom": 1.811, "share_of_its_oxygens_on_Si": 0.62, "share_of_its_oxygens_on_Hf": 0.38}, "Sn": {"effective_coordination_number": 5.39, "oxygen_bond_angstrom": 2.044, "share_of_its_oxygens_on_Si": 0.22, "share_of_its_oxygens_on_Hf": 0.78}}, "Si_O_Si_bridges": 41, "oxygens_on_one_Si": 14, "O_O_bonds": 0}, "structure_from_the_learned_potentials": {"cell_angstrom": [10.5, 10.5, 29.0], "elements": "O O O O O Si Si O Si Si Si Si O O O O O O Si O O O Si O Si Si O Si Si O O O O O O Si O O O O Si O O O O Si Si Si O O O Si Si Si O O O O O O O Si O O O Si O O Si Si O O Hf Hf O Hf Hf O Hf O O O O O Hf O O O O Hf O O Hf Hf Hf Hf Hf O Hf O O Hf Hf O O O O O O O O Hf O O Hf O Hf O O O O O Hf O O Hf O O O O O Hf O O O O Hf O Hf O O O Hf O O O Sn O O O Al Sn Sn O Al O O O Sn O O Sn O O O O Sn", "tags": "11100010101011010011110001001100010111001110101101010011110111000111000021212112221112111112212111112221211122222222222121111112212221112112122211111111111111111111111", "positions_angstrom": [[7.139, 0.661, 9.505], [1.09, 7.933, 9.432], [0.704, 3.102, 14.894], [3.056, 2.138, 5.167], [9.836, 2.84, 7.459], [6.588, 8.017, 8.416], [8.984, 7.585, 13.341], [6.633, 6.939, 7.212], [2.666, 8.229, 9.175], [5.746, 5.693, 6.724], [7.436, 3.97, 11.971], [9.728, 3.36, 5.905], [9.192, 9.843, 10.368], [7.678, 10.294, 12.439], [7.892, 8.933, 8.262], [2.439, 0.861, 11.177], [4.562, 0.267, 6.334], [6.863, 2.815, 7.4], [7.845, 6.58, 10.686], [1.063, 3.103, 11.65], [7.512, 2.432, 11.412], [6.638, 7.322, 9.88], [1.737, 2.535, 6.0], [1.404, 1.349, 7.076], [3.181, 6.99, 6.58], [0.286, 6.547, 9.686], [0.522, 5.616, 8.409], [4.098, 9.515, 7.201], [9.262, 10.138, 11.953], [3.454, 1.717, 13.386], [2.936, 9.624, 8.352], [5.341, 8.984, 8.09], [10.031, 4.957, 6.03], [10.387, 0.832, 12.065], [1.696, 6.51, 6.178], [0.981, 1.586, 11.106], [3.355, 8.306, 10.609], [2.079, 7.831, 12.963], [3.284, 7.019, 8.214], [5.412, 4.876, 8.085], [3.755, 0.72, 12.131], [0.525, 1.651, 9.57], [7.596, 4.99, 10.7], [1.871, 3.975, 6.769], [3.272, 4.522, 11.09], [6.883, 3.196, 5.805], [1.74, 4.562, 11.65], [5.537, 5.192, 15.6], [3.531, 8.483, 6.078], [1.991, 5.08, 13.178], [0.426, 2.668, 5.045], [3.447, 8.226, 12.231], [5.512, 3.273, 8.2], [0.095, 1.511, 8.032], [9.24, 6.891, 9.934], [7.902, 7.112, 12.229], [0.822, 5.684, 10.944], [9.998, 6.424, 13.817], [6.562, 4.777, 5.675], [5.181, 0.996, 11.425], [9.827, 8.815, 12.718], [8.408, 10.25, 9.017], [9.449, 0.382, 7.934], [4.343, 6.039, 6.0], [8.344, 2.953, 5.197], [6.377, 1.655, 10.544], [5.571, 2.781, 9.702], [4.633, 7.158, 12.513], [0.892, 5.282, 6.87], [4.426, 1.811, 5.958], [4.299, 2.592, 7.381], [5.72, 2.302, 5.11], [7.437, 1.787, 23.525], [4.041, 8.692, 19.64], [2.184, 0.644, 23.945], [0.698, 8.105, 19.84], [3.936, 1.794, 23.525], [5.565, 8.608, 17.954], [7.121, 2.444, 16.745], [2.181, 5.897, 23.953], [0.434, 3.047, 21.946], [9.184, 8.337, 23.894], [5.636, 4.295, 20.324], [2.813, 3.568, 16.185], [4.074, 2.951, 17.729], [5.689, 0.643, 23.948], [5.592, 3.685, 16.241], [7.884, 9.201, 17.894], [0.466, 4.072, 17.989], [7.222, 2.989, 19.856], [9.133, 9.13, 20.25], [0.432, 5.572, 22.138], [3.932, 7.047, 23.523], [3.975, 5.555, 19.894], [9.185, 9.705, 22.416], [9.894, 1.653, 15.546], [7.122, 8.268, 19.624], [8.869, 1.321, 17.185], [6.914, 7.497, 16.526], [3.932, 1.267, 16.331], [9.182, 5.895, 23.955], [0.433, 1.79, 23.526], [5.686, 9.708, 22.42], [6.499, 0.767, 15.735], [5.684, 5.899, 23.952], [2.617, 7.177, 19.644], [9.245, 4.039, 20.132], [3.398, 9.748, 17.907], [7.437, 0.322, 22.127], [5.684, 3.085, 23.9], [9.185, 3.082, 23.908], [2.183, 9.711, 22.416], [2.181, 8.338, 23.888], [0.433, 8.298, 21.936], [7.435, 7.044, 23.525], [0.433, 0.325, 22.13], [9.184, 4.454, 22.433], [7.444, 3.045, 21.946], [5.68, 8.34, 23.894], [0.218, 1.281, 19.264], [3.935, 8.299, 21.936], [8.555, 4.289, 13.06], [0.745, 3.184, 19.778], [2.554, 2.154, 18.819], [2.222, 9.69, 20.218], [2.51, 1.983, 15.079], [7.974, 1.244, 19.747], [7.439, 8.294, 21.938], [3.933, 5.571, 22.139], [0.38, 9.372, 18.247], [3.938, 0.325, 22.132], [5.684, 4.459, 22.43], [2.186, 3.085, 23.9], [5.743, 9.623, 20.311], [10.277, 6.54, 19.268], [7.742, 3.829, 18.09], [0.432, 7.046, 23.522], [7.67, 6.677, 18.273], [9.166, 5.271, 18.273], [9.183, 0.638, 23.946], [2.198, 4.441, 20.363], [7.436, 5.571, 22.139], [2.181, 4.458, 22.429], [3.936, 3.047, 21.943], [1.686, 6.424, 15.568], [4.372, 5.166, 14.534], [9.147, 0.033, 18.729], [7.115, 5.642, 15.219], [9.584, 5.294, 16.231], [5.947, 4.131, 12.569], [8.655, 4.804, 14.718], [5.032, 10.124, 16.711], [7.334, 9.988, 14.363], [5.311, 6.405, 16.638], [1.317, 6.585, 13.868], [8.143, 8.106, 14.69], [5.345, 7.069, 19.914], [3.843, 4.799, 18.166], [1.118, 4.707, 16.18], [9.156, 0.247, 14.546], [8.418, 3.095, 15.354], [1.774, 0.359, 18.298], [1.222, 0.877, 16.272], [3.877, 9.719, 12.742], [5.808, 2.073, 18.36], [5.815, 8.906, 15.294], [4.347, 5.226, 12.596]]}, "structure_after_r2SCAN": {"cell_angstrom": [10.5, 10.5, 29.0], "elements": "O O O O O Si Si O Si Si Si Si O O O O O O Si O O O Si O Si Si O Si Si O O O O O O Si O O O O Si O O O O Si Si Si O O O Si Si Si O O O O O O O Si O O O Si O O Si Si O O Hf Hf O Hf Hf O Hf O O O O O Hf O O O O Hf O O Hf Hf Hf Hf Hf O Hf O O Hf Hf O O O O O O O O Hf O O Hf O Hf O O O O O Hf O O Hf O O O O O Hf O O O O Hf O Hf O O O Hf O O O Sn O O O Al Sn Sn O Al O O O Sn O O Sn O O O O Sn", "tags": "11100010101011010011110001001100010111001110101101010011110111000111000021212112221112111112212111112221211122222222222121111112212221112112122211111111111111111111111", "positions_angstrom": [[7.141, 0.66, 9.458], [1.14, 7.958, 9.45], [1.337, 3.066, 15.0], [3.056, 2.138, 5.167], [9.836, 2.84, 7.459], [6.588, 8.017, 8.416], [9.076, 7.562, 13.285], [6.633, 6.939, 7.212], [2.711, 8.23, 9.18], [5.746, 5.693, 6.724], [7.599, 3.993, 11.834], [9.728, 3.36, 5.905], [9.17, 9.892, 10.398], [8.07, 10.563, 12.739], [7.892, 8.933, 8.262], [2.668, 1.011, 11.149], [4.562, 0.267, 6.334], [6.863, 2.815, 7.4], [7.939, 6.599, 10.628], [1.135, 3.148, 11.586], [7.676, 2.457, 11.277], [6.674, 7.308, 9.882], [1.737, 2.535, 6.0], [1.404, 1.349, 7.076], [3.181, 6.99, 6.58], [0.327, 6.58, 9.669], [0.522, 5.616, 8.409], [4.098, 9.515, 7.201], [9.462, 10.165, 11.952], [3.715, 1.702, 13.45], [2.936, 9.624, 8.352], [5.341, 8.984, 8.09], [10.031, 4.957, 6.03], [10.666, 0.758, 12.041], [1.696, 6.51, 6.178], [1.16, 1.616, 11.065], [3.448, 8.252, 10.594], [2.103, 7.886, 12.921], [3.284, 7.019, 8.214], [5.412, 4.876, 8.085], [3.933, 0.746, 12.15], [0.602, 1.623, 9.558], [7.875, 4.994, 10.566], [1.871, 3.975, 6.769], [3.333, 4.588, 10.992], [6.883, 3.196, 5.805], [1.818, 4.602, 11.582], [5.866, 5.154, 15.476], [3.531, 8.483, 6.078], [2.137, 5.118, 13.112], [0.426, 2.668, 5.045], [3.501, 8.238, 12.22], [5.512, 3.273, 8.2], [0.095, 1.511, 8.032], [9.306, 7.027, 9.896], [7.983, 7.074, 12.2], [0.842, 5.722, 10.946], [10.1, 6.38, 13.805], [6.562, 4.777, 5.675], [5.385, 0.979, 11.484], [9.939, 8.763, 12.649], [8.412, 10.25, 9.012], [9.449, 0.382, 7.934], [4.343, 6.039, 6.0], [8.344, 2.953, 5.197], [6.464, 1.691, 10.51], [5.572, 2.773, 9.702], [4.644, 7.147, 12.615], [0.892, 5.282, 6.87], [4.426, 1.811, 5.958], [4.299, 2.592, 7.381], [5.72, 2.302, 5.11], [7.986, 1.948, 23.695], [4.577, 8.82, 19.842], [2.733, 0.804, 24.115], [1.21, 8.275, 19.997], [4.485, 1.954, 23.695], [6.044, 8.6, 18.15], [7.8, 2.796, 16.748], [2.73, 6.058, 24.123], [0.982, 3.208, 22.116], [9.733, 8.497, 24.064], [6.179, 4.397, 20.492], [3.321, 3.654, 16.446], [4.665, 3.079, 17.894], [6.237, 0.804, 24.118], [6.08, 3.8, 16.369], [8.052, 9.922, 18.229], [0.977, 4.327, 18.121], [7.874, 3.26, 20.042], [9.671, 9.312, 20.365], [0.98, 5.733, 22.308], [4.48, 7.208, 23.692], [4.534, 5.698, 20.054], [9.733, 9.865, 22.586], [10.527, 1.653, 15.716], [7.618, 8.455, 19.712], [9.553, 1.718, 17.424], [7.061, 7.521, 16.456], [4.64, 1.4, 16.498], [9.73, 6.056, 24.125], [0.982, 1.95, 23.696], [6.234, 9.869, 22.59], [7.237, 1.097, 15.887], [6.232, 6.06, 24.122], [3.146, 7.328, 19.77], [9.773, 4.281, 20.258], [4.207, 10.204, 18.344], [7.985, 0.482, 22.297], [6.232, 3.246, 24.07], [9.734, 3.242, 24.078], [2.732, 9.871, 22.586], [2.729, 8.499, 24.058], [0.982, 8.459, 22.106], [7.983, 7.205, 23.695], [0.982, 0.486, 22.3], [9.732, 4.615, 22.603], [7.992, 3.205, 22.116], [6.229, 8.5, 24.064], [0.839, 1.488, 19.508], [4.483, 8.46, 22.106], [8.624, 4.289, 13.017], [1.278, 3.425, 19.912], [3.116, 2.394, 19.01], [2.738, 9.826, 20.407], [3.191, 1.994, 15.311], [8.646, 1.55, 20.057], [7.987, 8.454, 22.108], [4.482, 5.732, 22.309], [0.925, 9.605, 18.433], [4.486, 0.486, 22.302], [6.233, 4.62, 22.6], [2.734, 3.245, 24.07], [6.285, 9.782, 20.474], [10.706, 6.798, 19.308], [8.163, 4.154, 18.232], [0.981, 7.207, 23.692], [8.233, 7.043, 18.105], [9.667, 5.516, 18.242], [9.731, 0.799, 24.116], [2.745, 4.635, 20.523], [7.984, 5.732, 22.309], [2.73, 4.618, 22.599], [4.484, 3.208, 22.113], [1.987, 6.43, 15.49], [4.736, 4.779, 14.414], [9.715, 0.343, 18.957], [7.47, 5.605, 15.212], [10.025, 5.295, 16.234], [6.053, 4.205, 12.218], [9.058, 4.871, 14.608], [6.072, 10.589, 17.382], [7.909, 10.165, 14.647], [5.459, 6.485, 16.312], [1.457, 6.599, 13.839], [8.3, 8.1, 14.652], [5.927, 7.185, 20.144], [4.571, 4.95, 18.328], [1.593, 4.706, 16.214], [9.814, 0.052, 14.976], [9.083, 3.12, 15.267], [2.398, 0.544, 18.552], [1.857, 0.977, 16.524], [3.946, 9.722, 12.691], [6.454, 1.971, 18.328], [6.386, 9.317, 15.728], [4.437, 5.211, 12.511]]}, "run_times": ["melt and quench of 2 cells with the learned potential PET-MAD, 64 runs (167 atoms): 3,048 to 6,376 s each on 4 vCPUs (AMD EPYC, Intel Xeon).", "r²SCAN relaxation, 128 runs (167 atoms): 121 to 1,069 s each on 16 vCPUs (AMD EPYC, Intel Xeon).", "HSE06 single point, 2 runs (167 atoms): 649 to 962 s each on 16 vCPUs (Intel Xeon)."]}